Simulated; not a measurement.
{"formula": "Ni2AuSn", "space_group": "Pmmn", "property": "relaxed structure and formation energy", "method": {"name": "r²SCAN", "program": "dft", "known_error": "On alloys and other crystals with few anions or none in our tests, it missed measured formation enthalpies by 0.05 eV per atom and volumes by 1.5% on average. Its competing phases and elements may have used any of our builds. Put on one zero, their energies agreed within 0.13 meV per atom in nine of ten, but about one magnetic run in fifty ended in another state."}, "notes": ["A learned potential took the relaxation's first steps, and DFT finished it. No distortion of lower symmetry was looked for, except any that an order of spins or orbitals brings, so the crystal may be unstable against one.", "The values with spin–orbit coupling rest on a further run, with no atom moved. All the others leave it out.", "The hull is built from a list of measured and predicted phases of these elements, in the same method. Most of those were relaxed by a learned potential and then loosely by DFT, which in a few left the potential's cell as it was.", "In our tests the cohesive energies of 22 transition metals missed by 0.4 eV per atom on average, and a compound carries its elements' errors in proportion.", "The states at the Fermi level are averaged over about 0.1 eV.", "The formation energy is relative to ferromagnetic fcc Ni, fcc Au and grey Sn.", "Our list of phases has no other structure of this formula, so none was compared.", "r²SCAN puts grey tin, the reference for Sn, about 0.1 eV per atom too far below white tin, the metal (against the real difference in Mehl et al., arXiv:2010.07168). So a metal's formation energy can be about 0.1 eV too high for each Sn atom, as our fit to measured intermetallics also finds, with a wide scatter. That changes its energy above the hull only where elemental Sn is a competing phase."], "structure": {"origin_choice": 2, "cell": {"a": 4.389, "b": 5.907, "c": 4.454}, "sites": [["Ni", "4e", 0.25, 0.0002, 0.2089], ["Au", "2a", 0.25, 0.25, 0.7164], ["Sn", "2b", 0.25, 0.75, 0.7233]], "relaxed_in": "r²SCAN", "before_relaxation": {"source": "a calculated one from the Alexandria database", "space_group": "Pmmn", "origin_choice": 2, "cell": {"a": 4.462, "b": 5.896, "c": 4.553}, "sites": [["Ni", "4e", 0.25, 0.0005, 0.2026], ["Au", "2a", 0.25, 0.25, 0.7111], ["Sn", "2b", 0.25, 0.75, 0.7189]]}}, "values": {"formation_energy_eV_per_atom": -0.059, "energy_above_hull_meV_per_atom": 76, "cohesive_energy_eV_per_atom": 4.06, "band_gap_eV": 0.0, "states_at_fermi_level_per_eV_per_atom": 0.51, "unenhanced_sommerfeld_coefficient_mJ_per_K2_per_mol_of_atoms": 1.2, "density_g_per_cm3": 12.46, "volume_Å3_per_atom": 14.43, "magnetic_order": "none", "formation_energy_with_spin_orbit_eV_per_atom": -0.068, "band_gap_with_spin_orbit_eV": 0.0, "states_at_fermi_level_with_spin_orbit_per_eV_per_atom": 0.51, "dimensions_of_bonding": 3, "is_polar": false, "nearest_neighbours_Å": {"Ni–Sn": 2.62, "Ni–Au": 2.64}, "neighbours": {"Ni": "4 Sn (1 at 2.62, 2 at 2.66 and 1 at 2.73 Å), 4 Au (1 at 2.64, 2 at 2.67 and 1 at 2.70 Å) and 4 Ni (2 at 2.88, 1 at 2.95 and 1 at 2.96 Å)", "Au": "8 Ni (2 at 2.64, 4 at 2.67 and 2 at 2.70 Å) and 4 Sn (2 at 2.94 and 2 at 2.95 Å)", "Sn": "8 Ni (2 at 2.62, 4 at 2.66 and 2 at 2.73 Å) and 4 Au (2 at 2.94 and 2 at 2.95 Å)"}, "lowest_mixture_of_other_formulas": [{"formula": "Ni3Sn2", "space_group": "Pnma", "share_of_atoms": 0.625, "formation_energy_eV_per_atom": -0.215, "structure_is_from": "the Materials Project"}, {"formula": "Au", "share_of_atoms": 0.25}, {"formula": "Ni", "share_of_atoms": 0.125}], "energy_above_that_mixture_meV_per_atom": 76}, "notes_on_the_results": {"notes": ["No lower state came from starting with parallel or opposed spins."]}, "run_times": {"relaxation_and_ground_state": ["The learned potential PET-OMat, first guess at the structure, which DFT may not use (8 atoms): 7 s on 4 vCPUs (AMD EPYC).", "r²SCAN single point, 9 runs (8 atoms): from 15 s (280 k-points, light settings) to 37 s (768 k-points) on 4 vCPUs (Intel Xeon), summing to 4.0 min.", "r²SCAN single point, 2 runs (16 atoms, 140 k-points, spin-polarised, light settings): 15 to 28 s each on 16 vCPUs (Intel Xeon).", "r²SCAN relaxation (8 atoms, 350 k-points, 6 steps): 20 s on 16 vCPUs (Intel Xeon).", "r²SCAN single point with band energies (8 atoms, 392 k-points, bands at 320 k-points): 5 s on 16 vCPUs (AMD EPYC).", "r²SCAN single point with density of states (8 atoms, 245 k-points, 1,960-point k-mesh for the density of states): 11 s on 16 vCPUs (Intel Xeon).", "r²SCAN+SOC single point with density of states (8 atoms, 245 k-points, 1,960-point k-mesh for the density of states): 51 s on 16 vCPUs (Intel Xeon).", "Together these used 51 vCPU-minutes."]}}